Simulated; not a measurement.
{"formula": "KCrSn2Br8", "space_group": "P-1", "property": "orbital make-up of the electronic states", "method": {"name": "r²SCAN+U+rVV10 (U = 1 eV on Cr), with Löwdin's projections of the states", "program": "our DFT code", "known_error": "In our tests on eleven compounds of Cr to Ni, VASP's U, which acts on other orbitals than our DFT code's, gave the d states 1 to 9 points more of the valence edge, in one made the lowest empty state another band's, and moved the d states' centre up by up to 0.4 eV and the anion's p down by up to 0.6 in the five where those were compared, while another choice of orbitals often changes a share by 10 to 60% of itself."}, "notes": ["Our DFT code projects the states on free atoms' orbitals, made orthogonal by Löwdin's method, and our own script averages over energy, so counts and shares are approximate.", "A shell's centre is the mean energy of the middle 80% of its filled states, over all its element's atoms, and its marks are the means around their 10% and 90% points. Its count includes its share of the bonds, so a formally empty shell has one too.", "Energies are from the valence-band top, and states are counted down to −17 eV. A shell may have gaps between its marks, so its centre is a mean and needn't be a level. Weight in a distant band can pull a mark far out, and the centre too.", "The U lowers the filled states of the shell that it acts on and raises the empty ones, so these figures depend on its size.", "The shares of the highest filled and the lowest empty state are means over any states that are degenerate with them. Those within 0.3 eV can differ, since a flatter band nearby can outweigh that state.", "The rest of the states lies in shells that aren't named, such as most elements' outer s, or in no orbital, as between the atoms. Most metals' empty p shells aren't projected on, so their neighbours' counts and shares take in part of that weight.", "These states are calculated without spin–orbit coupling, which would split Br 4p and Sn 5p.", "The remaining notes are on the crystal's structure and ground state.", "In our tests on five chlorides and bromides, the gap in r²SCAN with a U was up to 1.5 eV too narrow.", "r²SCAN+U+rVV10 can choose the wrong magnetic order, or give one to a crystal that really has none."], "caution": "The crystal's structure or ground state is in some doubt; see the notes after the results.", "structure": {"cell": {"a": 6.917, "b": 6.878, "c": 8.496, "alpha": 89.8, "beta": 109.22, "gamma": 99.6}, "sites": [["K", "1a", 0, 0, 0], ["Cr", "1b", 0, 0, 0.5], ["Sn", "2i", 0.6551, 0.5451, 0.2729], ["Br", "2i", 0.1043, 0.7126, 0.3895], ["Br", "2i", 0.2218, 0.2239, 0.3674], ["Br", "2i", 0.2536, 0.5487, 1.0068], ["Br", "2i", 0.3151, 0.04, 0.7681]], "relaxed_in": "r²SCAN+U+rVV10 (U = 1 eV on Cr)", "starting_structure": "a calculated one from the Alexandria database"}, "values": {"filled_shells": {"K 3p": {"electrons_per_atom": 6.0, "centre_eV": -12.77, "lower_mark_eV": -12.8, "upper_mark_eV": -12.7}, "Cr 3d": {"electrons_per_atom": 4.5, "centre_eV": -2.56, "lower_mark_eV": -4.4, "upper_mark_eV": -1.1}, "Sn 5s": {"electrons_per_atom": 1.9, "centre_eV": -4.82, "lower_mark_eV": -7.1, "upper_mark_eV": -0.3}, "Sn 5p": {"electrons_per_atom": 1.5, "centre_eV": null, "lower_mark_eV": null, "upper_mark_eV": -1.1}, "Br 4p": {"electrons_per_atom": 5.4, "centre_eV": -2.08, "lower_mark_eV": -3.9, "upper_mark_eV": -0.7}}, "shares_within_0.3_eV_of_the_valence_band_top_percent": {"Br 4p": 71, "Sn 5s": 21, "Sn 5p": 5, "Cr 3d": 2, "the rest": 1}, "shares_within_0.3_eV_of_the_conduction_band_bottom_percent": {"Cr 3d": 56, "Br 4p": 37, "Sn 5p": 2, "the rest": 5}, "shares_of_the_highest_filled_state_percent": {"Br 4p": 72, "Sn 5s": 24, "Sn 5p": 3, "the rest": 1}, "shares_of_the_lowest_empty_state_percent": {"Cr 3d": 60, "Br 4p": 34, "Sn 5p": 1, "the rest": 5}, "other_spins_edge_below_the_valence_band_top_eV": 0.0, "other_spins_edge_above_the_conduction_band_bottom_eV": 1.2, "top_and_bottom_have_opposite_spins": true}, "ground_state": {"method": "r²SCAN+U+rVV10", "program": "our DFT code", "energy_above_hull_meV_per_atom": 48, "magnetic_order": "ferromagnetic", "kind_of_order_is_decided_in_this_method": false}, "notes_on_the_results": {"notes": ["Part of Sn 5p lies far down, among the s bands, which pull its lower mark down to −14.0 eV, and can pull its centre too, which comes out at −3.88 eV, so neither is given as a value.", "The highest energy at which K 3p holds most of the states is −12.67 eV, and the next band begins 5.95 eV above that.", "The remaining notes are on the crystal's structure and ground state.", "The crystal's relaxation moved far from the starting structure.", "The crystal's strongest bonds, judged by their lengths, formed layers before its relaxation, and now form a three-dimensional network.", "The magnetic order is undecided, since the lowest states are too close to rank with confidence.", "The gap depends on the order: in r²SCAN+U+rVV10 and on the same k-points, another state, with opposed spins and no net moment, has a gap that is 0.11 eV wider."]}, "run_times": {"this_property": ["Our DFT code, r²SCAN+U+rVV10 single point with density of states (12 atoms, 48 k-points, 504-point k-mesh for the density of states, spin-polarised): 3.7 min on 16 vCPUs (Intel Xeon)."]}}